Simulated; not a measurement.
{"formula": "Na3LaTb2S6", "space_group": "C2/m", "property": "electric field gradients and quadrupole couplings", "method": {"name": "r²SCAN", "program": "our DFT code", "known_error": "In our tests on 74 crystals, 83 quadrupole couplings of various elements lay typically 10% from the measured ones, and within 25% four times in five, though small ones can be far off."}, "notes": ["The gradients are for atoms at rest. Vzz is the tensor's principal value of largest size. A coupling is the size of eQVzz/h, for the isotope's tabulated quadrupole moment Q (Stone, IAEA, INDC(NDS)-0833, 2021). A site's number counts its element's sites in the structure's order.", "Any hyperfine field from the 4f moments of Tb is left out.", "The remaining notes are on the crystal's structure and ground state.", "Tb is calculated as trivalent, with its 4f electrons held in the core, so their moment and levels are left out. Its PAW file is pslibrary's, regenerated with an added f projector that was set by agreement with VASP.", "The gap in r²SCAN is usually too narrow, but the 4f levels that are left out, above all Pr's and Tb's, can really lie inside a wide gap, and make the real one narrower still."], "caution": "Some of these results are doubtful; see the notes after them.", "structure": {"cell": {"a": 7.049, "b": 12.21, "c": 7.028, "beta": 109.57}, "sites": [["Na", "2a", 0, 0, 0], ["Na", "4g", 0, 0.3333, 0], ["La", "2d", 0, 0.5, 0.5], ["Tb", "4h", 0, 0.1667, 0.5], ["S", "4i", 0.2326, 0, 0.7326], ["S", "8j", 0.2496, 0.3275, 0.7308]], "relaxed_in": "r²SCAN", "starting_structure": "a calculated one from the Alexandria database"}, "values": {"sites": {"Na1": {"Vzz_1e21_V_per_m2": -0.39, "asymmetry": 0.23, "Vzz_axis": "towards a neighbouring S", "isotope": "23Na", "quadrupole_coupling_size_MHz": 0.986, "highest_NQR_line_MHz": 0.497}, "Na2": {"Vzz_1e21_V_per_m2": 0.195, "asymmetry": 0.81, "Vzz_axis": "towards a neighbouring S", "isotope": "23Na", "quadrupole_coupling_size_MHz": 0.49, "highest_NQR_line_MHz": 0.27}, "La": {"Vzz_1e21_V_per_m2": 5.59, "asymmetry": 0.11, "isotope": "139La", "quadrupole_coupling_size_MHz": 27.8, "highest_NQR_line_MHz": 5.96}, "Tb": {"Vzz_1e21_V_per_m2": null}, "S1": {"Vzz_1e21_V_per_m2": -0.94, "asymmetry": 0.03, "isotope": "33S", "quadrupole_coupling_size_MHz": 1.58, "highest_NQR_line_MHz": 0.789}, "S2": {"Vzz_1e21_V_per_m2": -0.91, "asymmetry": 0.3, "isotope": "33S", "quadrupole_coupling_size_MHz": 1.52, "highest_NQR_line_MHz": 0.772}}}, "ground_state": {"method": "r²SCAN", "program": "our DFT code", "energy_above_hull_meV_per_atom": 6, "magnetic_order_without_4f_moments": "none"}, "notes_on_the_results": {"notes": ["In 10²¹ V/m², Vzz comes out as +2.94 (asymmetry 0.12) at Tb. That isn't given as a value, since the 4f electrons are frozen as a round shell, which leaves out their own gradient.", "Where the asymmetry is near 1, Vzz's sign and axis say little."]}, "run_times": {"this_property": ["Our DFT code, r²SCAN single point with electric field gradients (12 atoms, 135 k-points): 11 s on 4 vCPUs (AMD EPYC)."]}}